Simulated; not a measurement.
{"property": "adsorption energy beyond DFT", "adsorbate": "AlCl3", "adsorbate_name": "aluminium trichloride", "adsorbate_formula": "AlCl3", "surface": "bare bixbyite Y₂O₃(111)", "series": ["Adsorption of the methylaluminium chlorides on bare bixbyite Y₂O₃(111), changing the number of Cl", "Adsorption of compounds of Al on bare bixbyite Y₂O₃(111), changing the ligands", "Adsorption of AlCl3 on bare oxides, changing the oxide", "Adsorption of AlCl3 on bixbyite Y₂O₃(111), changing how the surface is ended"], "definition": "The energy of the slab with one adsorbate, less those of the relaxed clean slab and the free adsorbate, so that a negative one means binding. It has no zero-point, thermal or spin–orbit term.", "slab": "The slab was cut from the bulk crystal, with 3 trilayers, of which the lowest is held. Its back is bare and relaxed. Its cell has 72 O and 48 Y, and one adsorbate on one side, which is 0.52 per nm².", "structures": "A value beyond DFT is from single points on r²SCAN+rVV10's lattice and structures, and not at its own minimum. The structure with the adsorbate is the lowest found in which it stays whole, from poses that learned potentials proposed. Its Al is bonded to 1 O of the surface; 2 of its Cl are each bonded to 1 Y of the surface.", "methods": {"RPA": "Exact exchange and the RPA's correlation on PBEsol's orbitals, with PAW, cutoffs of 570 eV for the orbitals and 200 eV for the response, and the DFT code's own corrections for that cutoff and for the mesh. It takes the whole slab, without spin, in a cell 22 Å high, with the Γ point, and the free adsorbate in a box. rSE adds renormalised single excitations.", "the functionals": "Plane-wave PAW DFT, with a dipole correction and Gaussian smearing of 0.01 eV, extrapolated to none. r²SCAN+rVV10 relaxed the slabs at a cutoff of 570 eV with the Γ point. rev-vdW-DF2, RPBE-D3, HSE06-D3 and ωB97M-V are self-consistent single points on those structures, at 510 eV (570 for ωB97M-V). D3 is the dftd3 library's, with zero damping for RPBE and Becke–Johnson damping for HSE06. The free adsorbate is in a box, at Γ. The DFT code's cutoffs are the middle of a smooth edge, and its single points have its search for lower electronic states. The slab's runs have no spin, and that with the adsorbate was tested for a magnetic state."}, "known_errors": {"beyond DFT": "This sort of face and adsorbate is unchecked against measurements. Against 13 measured energies of small molecules on bare TiO₂, RPA+rSE erred by 0.23 eV (29%) on average, nearly all by binding too strongly, which missed our marks; RPA erred by 0.06 eV (8%) on average, which met our marks; r²SCAN+rVV10 erred by 0.14 eV (18%) in the same cases. rSE can overshoot in bonds to a metal with an empty d shell. In 76 adsorptions on covalent faces, mostly weak ones (with a median of 0.4 eV), correcting a cluster to CCSD(T) moved RPA+rSE by 0.03 eV (6%) on average, and the RPA alone lay 0.09 eV (17%) from the result. In tests of convergence alone, a finer mesh or a higher response cutoff moved the RPA by 0.01 eV (1%) on average.", "the functionals": "Against 25 measured energies of small molecules on bare MgO, TiO₂ and ZnO, r²SCAN+rVV10 passed our check. It missed them by 0.12 eV on average (20% of their mean), always binding too strongly, and changes between like cases by 0.08 eV (23%). The other methods' errors in the energies were 9% in rev-vdW-DF2, 17% in RPBE-D3, 24% in HSE06-D3 and 19% in ωB97M-V. None of those adsorbates had Al or Cl, so this case counts as unchecked. In 76 adsorptions of molecules on silicon and, less often, its oxide and nitride, mostly weak ones, the mean differences from our values corrected to CCSD(T) were 8% (0.05 eV) for r²SCAN+rVV10, 10% for rev-vdW-DF2, 12% for ωB97M-V, 15% for RPBE-D3 and 17% for HSE06-D3. In 70 random cases, two searches that were at least as thorough as this one differed by over 0.05 eV in five (by up to 1.2 eV, or about 50%), and in a sixth only one of them found a minimum with the molecule whole. So a lower structure is missed in a few per cent or more. In 25 cases, 1.3 to 2 times the area moved the energy by 0.02 eV on average (1%), and 0.19 at most. In 27 cases on nine crystalline faces, a slab half as thick again moved it by 0.01 eV on average (1%) and 0.08 at most, but on rutile TiO₂(110) the thickness moved it by up to 0.3 eV (12%)."}, "notes": ["The energies count from a single molecule, but its vapour can be largely dimers or larger clusters, from which it would bind less strongly.", "In r²SCAN+rVV10 the search also met a lower product of a reaction, so the whole adsorbate is at best metastable."], "adsorption_energy_eV": {"RPA+rSE": -3.91, "RPA": -3.87, "r²SCAN+rVV10": -4.09, "rev-vdW-DF2": -3.7, "RPBE-D3": -3.59, "HSE06-D3": -4.34, "ωB97M-V": -4.16}, "agreement": "All the methods agree on the sign.", "parts_of_RPA+rSE_eV": {"without_correlation": -3.57, "RPA_correlation": -0.3, "single_excitations": -0.04}, "structure": {"about": "In Å, from the slab's nearest atom, with z along the outward normal.", "cell_ang": [[14.966, 0.0, 0.0], [-7.483, 12.961, 0.0], [0.0, 0.0, 29.0]], "adsorbate": ["Al 0.10 0.44 1.67", "Cl -1.38 2.08 1.85", "Cl -0.14 -1.02 3.14", "Cl 2.08 1.42 1.76"], "nearest_atoms_of_the_slab": ["O 0.00 0.00 0.00", "Y 1.80 1.17 -1.08", "Y -1.80 1.26 -0.87", "O 0.08 2.62 -1.27", "O 3.72 2.14 -1.29", "Y 0.42 -2.13 -0.90", "O -3.55 0.02 -0.35", "O -3.36 2.64 -1.49", "O -1.55 -2.83 -0.19", "O 2.33 -0.91 -1.60"]}, "run_times": ["the RPA on PBEsol's orbitals, in the DFT code, 2 runs (120 to 124 atoms): 113 to 126 s each on one H200.", "the RPA on PBEsol's orbitals, for the free adsorbate, in the DFT code (4 atoms): 21 s on one H100."]}